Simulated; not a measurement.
{"formula": "PdCu6Ga", "space_group": "P-6m2", "property": "orbital make-up of the electronic states", "method": {"name": "r²SCAN, with Löwdin's projections of the states", "program": "our DFT code", "known_error": "In our tests on 61 crystals, our DFT code and VASP agreed within 0.05 eV on a centre and 1 point on a share nine times in ten, but another choice of orbitals often changes a share by 10 to 60% of itself, and typically moves a centre by 0.1 eV, or by 0.3 for an early metal's d and 0.7 for a metal's p."}, "notes": ["Our DFT code projects the states on free atoms' orbitals, made orthogonal by Löwdin's method, and our own script averages over energy, so counts and shares are approximate.", "A shell's centre is the mean energy of the middle 80% of its filled states, over all its element's atoms, and its marks are the means around their 10% and 90% points. Its count includes its share of the bonds, so a formally empty shell has one too.", "Energies are from the Fermi level, and states are counted down to −12 eV, or −17 for Ga 4s and Ga 4p. A shell may have gaps between its marks, so its centre is a mean and needn't be a level. Weight in a distant band can pull a mark far out, and the centre too.", "Densities of states are of both spins, and are converged to about 5%, except beside narrow peaks and in dips. Those at the Fermi level are averaged over about 0.1 eV, so beside a steep edge they take in its tail.", "The rest of the states lies in shells that aren't named, such as most elements' outer s, or in no orbital, as between the atoms. Most metals' empty p shells aren't projected on, so their neighbours' counts and shares take in part of that weight."], "values": {"filled_shells": {"Pd 4d": {"electrons_per_atom": 9.5, "centre_eV": -3.12, "lower_mark_eV": -5.2, "upper_mark_eV": -1.2}, "Cu 3d": {"electrons_per_atom": 9.8, "centre_eV": -3.02, "lower_mark_eV": -4.5, "upper_mark_eV": -1.7}, "Ga 4s": {"electrons_per_atom": 1.4, "centre_eV": -6.99, "lower_mark_eV": -9.6, "upper_mark_eV": -1.0}, "Ga 4p": {"electrons_per_atom": 2.8, "centre_eV": -4.04, "lower_mark_eV": -6.9, "upper_mark_eV": -0.6}}, "states_at_the_fermi_level_per_eV_per_atom": 0.28, "mean_states_per_eV_per_atom_in_ranges_from_the_fermi_level": {"−1.5 to 0 eV": 0.57, "−0.3 to 0 eV": 0.31, "0 to 0.3 eV": 0.3, "0 to 1.5 eV": 0.27}, "shares_at_the_fermi_level_percent": {"Cu 3d": 27, "Ga 4p": 17, "Pd 4d": 12, "Ga 4s": 6, "the rest": 39}, "states_at_the_fermi_level_per_eV_per_atom_of_its_element": {"Pd 4d": 0.26, "Cu 3d": 0.1, "Ga 4s": 0.12, "Ga 4p": 0.37}}, "structure": {"cell": {"a": 5.181, "c": 4.226}, "sites": [["Pd", "1a", 0, 0, 0], ["Cu", "3j", 0.5017, 0.4983, 0], ["Cu", "3k", 0.8295, 0.1705, 0.5], ["Ga", "1d", "1/3", "2/3", 0.5]], "relaxed_in": "r²SCAN", "starting_structure": "a calculated one from the Alexandria database"}, "ground_state": {"method": "r²SCAN", "program": "our DFT code", "energy_above_hull_meV_per_atom": 65, "magnetic_order": "none"}, "notes_on_the_results": {"notes": ["Within 1.5 eV of the Fermi level the density of states, per eV and atom and averaged over about 0.1 eV, is highest (1.38) at the lower end of that range. Within 1.5 eV of the Fermi level it is lowest (0.23) at +0.55 eV."]}, "run_times": {"this_property": ["Our DFT code, r²SCAN single point with density of states (8 atoms, 576 k-points, 3,600-point k-mesh for the density of states): 81 s on 4 vCPUs (AMD EPYC)."]}}